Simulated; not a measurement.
{"formula": "Sr2Au4ZnIn3", "space_group": "P-4m2", "property": "Bader charges", "method": {"name": "r²SCAN, with Bader's analysis of the density", "program": "our DFT code", "known_error": "In our tests on over 100 crystals, our DFT code's and VASP's mean charges of an element differed by 0.01 e in the median, and by about 0.3 e at most, in perchlorates, where our DFT code's match a calculation with all the electrons."}, "notes": ["Sites are numbered by element in the order of the structure's list, and are given only where an element's atoms differ by 0.05 e or more.", "A Bader charge is not an oxidation state: in a salt it's usually smaller, and in an alloy it also counts how the atoms share the space.", "Our own script averages the atoms' charges, and gives any maximum of the density on a bond between two like atoms of a non-metal or metalloid to those atoms.", "Electrons between the atoms, as in an electride, count as an atom's unless the density has a maximum there.", "The values leave out spin–orbit coupling."], "values": {"mean_charges_e": {"Sr": 1.46, "Au": -1.08, "Zn": 0.26, "In": 0.38}, "charges_of_unlike_sites_e": {"Au1": -0.94, "Au2": -0.94, "Au3": -1.22}, "mean_basin_volumes_Å3": {"Sr": 20.5, "Au": 29.4, "Zn": 17.9, "In": 22.2}}, "structure": {"cell": {"a": 4.744, "c": 10.806}, "sites": [["Sr", "2g", 0, 0.5, 0.2483], ["Au", "1a", 0, 0, 0], ["Au", "1b", 0.5, 0.5, 0], ["Au", "2g", 0, 0.5, 0.621], ["Zn", "1c", 0.5, 0.5, 0.5], ["In", "1d", 0, 0, 0.5], ["In", "2g", 0, 0.5, 0.8711]], "relaxed_in": "r²SCAN", "starting_structure": "a calculated one from the Alexandria database"}, "ground_state": {"method": "r²SCAN", "program": "our DFT code", "energy_above_hull_meV_per_atom": 42, "magnetic_order": "none"}, "run_times": {"this_property": ["Our DFT code, r²SCAN single point with Bader charges (10 atoms, 384 k-points): 44 s on 4 vCPUs (AMD EPYC)."]}}